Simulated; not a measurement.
{"formula": "MnPd14Sn", "space_group": "P4/mmm", "property": "magnetic moments under pressure", "method": {"name": "r²SCAN, from cells of slightly less and more volume with the shape and atoms relaxed, at 0 K", "program": "dft", "known_error": "In our tests of r²SCAN on three strongly magnetic metals, the net moment's fall with pressure was within 12% of the measured one in two of them, but three times too small in YFe₂, and in 29 crystals whose d ln m/d ln V was 1 or more, another meta-GGA found no magnetic order in half, and typically differed by a factor of two in the rest."}, "notes": ["The values leave out spin–orbit coupling.", "The remaining notes are on the crystal's structure and ground state.", "r²SCAN can give a metal moments that are too large, or that the real one lacks, and can choose the wrong order."], "caution": "The crystal's structure or ground state is in some doubt; see the notes after the results.", "structure": {"cell": {"a": 5.573, "c": 7.817}, "sites": [["Mn", "1a", 0, 0, 0], ["Pd", "1b", 0, 0, 0.5], ["Pd", "1d", 0.5, 0.5, 0.5], ["Pd", "2e", 0, 0.5, 0.5], ["Pd", "2f", 0, 0.5, 0], ["Pd", "8r", 0.2485, 0.2485, 0.2487], ["Sn", "1c", 0.5, 0.5, 0]], "relaxed_in": "r²SCAN", "starting_structure": "a calculated one from the Alexandria database"}, "values": {"log_moment_slope_with_log_volume": 0.97, "hydrostatic_bulk_modulus_GPa": 174}, "ground_state": {"method": "r²SCAN", "program": "dft", "energy_above_hull_meV_per_atom": 11, "magnetic_order": "ferromagnetic", "kind_of_order_is_decided_in_this_method": false}, "notes_on_the_results": {"notes": ["With 2% less and more volume (steps of 0.02 in ln V), and the shape and atoms relaxed, in the same magnetic order, the pressure changes by +3.67 and −3.29 GPa, which is a bulk modulus of 174 GPa. Each 1% of volume changes a by 0.35% and c by 0.30%.", "The integral of the spin density's size, which is 0.41 μB per atom, changes by −1.87% when squeezed and by +2.02% when stretched, so d ln m/d ln V is 0.97. The net moment changes by −0.114 and +0.122 μB per formula unit.", "The remaining notes are on the crystal's structure and ground state.", "The magnetic order is undecided, since the lowest states are too close to rank with confidence."]}, "run_times": {"this_property": ["r²SCAN relaxation in a fixed cell, 7 runs (16 atoms, 392 k-points, spin-polarised): from 40 s (1 step) to 68 s (2 steps) on 16 vCPUs (Intel Xeon), summing to 6.6 min."]}}